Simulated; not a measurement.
{"formula": "C32H20Cu2Mo4N4O17", "space_group": "P-1", "property": "band gap", "method": {"name": "HSE06, without phonons or spin–orbit coupling", "program": "dft", "known_error": "In our tests on nine magnetic oxides of copper, HSE06's gap was always wider than the measured one, by 1.4 eV on average."}, "notes": ["Excitations within a partly filled d shell can absorb light far below this gap.", "Coordinates of k are in the reciprocal axes of the conventional cell.", "The remaining notes are on the crystal's structure and ground state.", "r²SCAN binds monovalent Cu in oxides too weakly against divalent Cu and the metal, by about 0.1 eV for each Cu atom in our test against measurement. So it makes Cu₂O unstable against CuO and Cu, though the real one is stable.", "r²SCAN+rVV10 can choose the wrong magnetic order, or give one to a crystal that really has none."], "caution": "The crystal's structure or ground state is in some doubt; see the notes after the results.", "values": {"band_gap_eV": 3.32, "gap_type": "direct", "valence_top_at": "zone-boundary point k = (0, 0.5, 0)", "conduction_bottom_at": "zone-boundary point k = (0, 0.5, 0)", "least_direct_gap_eV": 3.32, "sizes_of_the_largest_moments_within_atomic_spheres_μB": {"Cu": 0.74}}, "structure": {"cell": {"a": 7.386, "b": 10.142, "c": 11.393, "alpha": 78.69, "beta": 87.56, "gamma": 84.25}, "sites": [["N", "2i", 0.1284, 0.4811, 0.6678], ["N", "2i", 0.1703, 0.2618, 0.5741], ["H", "2i", 0.0533, 0.5735, 0.8096], ["H", "2i", 0.1556, 0.7953, 0.7112], ["H", "2i", 0.1508, 0.0589, 0.595], ["H", "2i", 0.2031, 0.4202, 0.0763], ["H", "2i", 0.2878, 0.8221, 0.5013], ["H", "2i", 0.3091, 0.0429, 0.3956], ["H", "2i", 0.4016, 0.709, 0.3295], ["H", "2i", 0.4181, 0.2474, 0.2702], ["H", "2i", 0.4591, 0.5, 0.2494], ["H", "2i", 0.4417, 0.2625, 0.0113], ["Cu", "2i", 0.0631, 0.294, 0.7335], ["Mo", "2i", 0.1333, 0.9958, 0.1384], ["Mo", "2i", 0.4355, 0.0533, 0.8599], ["C", "2i", 0.1129, 0.5878, 0.72], ["C", "2i", 0.17, 0.7128, 0.6629], ["C", "2i", 0.2, 0.146, 0.5359], ["C", "2i", 0.2048, 0.4932, 0.5565], ["C", "2i", 0.2283, 0.686, 0.0881], ["C", "2i", 0.2307, 0.3742, 0.507], ["C", "2i", 0.2428, 0.7268, 0.5483], ["C", "2i", 0.2648, 0.6146, 0.492], ["C", "2i", 0.2892, 0.1379, 0.4263], ["C", "2i", 0.3219, 0.3758, 0.3956], ["C", "2i", 0.3325, 0.4558, 0.0426], ["C", "2i", 0.3492, 0.2524, 0.3555], ["C", "2i", 0.3539, 0.6152, 0.3782], ["C", "2i", 0.3636, 0.5904, 0.037], ["C", "2i", 0.3844, 0.4997, 0.3333], ["C", "2i", 0.4679, 0.3663, 0.0065], ["O", "1a", 0, 0, 0], ["O", "2i", -0.0109, 0.1169, 0.7583], ["O", "2i", 0.0729, 0.1512, 0.1697], ["O", "2i", 0.0819, 0.6417, 0.136], ["O", "2i", 0.2747, 0.8024, 0.0844], ["O", "2i", 0.3315, 0.2137, 0.8045], ["O", "2i", 0.317, 0.939, 0.8132], ["O", "2i", 0.3533, 0.9497, 0.2372], ["O", "2i", 0.3547, 0.0506, 0.0257]], "relaxed_in": "r²SCAN+rVV10", "starting_structure": "a measured one from the Crystallography Open Database"}, "ground_state": {"method": "r²SCAN+rVV10", "program": "dft", "energy_above_hull_meV_per_atom": 191, "band_gap_eV": 1.73, "magnetic_order": "ferromagnetic", "kind_of_order_is_decided_in_this_method": false}, "notes_on_the_results": {"notes": ["Both edges belong to the minority spin.", "The valence bands are as high at a point near k = (0.33, 0.5, 0), to within 0.01 eV.", "The conduction bands are as low at the zone-boundary point k = (0, 0.5, 0.5), to within 0.01 eV.", "The remaining notes are on the crystal's structure and ground state.", "The magnetic order is undecided, since the lowest states are too close to rank with confidence.", "The gap depends on the order: in r²SCAN+rVV10 and on the same k-points, another state, with opposed spins and no net moment, has a gap that is 0.07 eV wider."]}, "run_times": {"this_property": ["HSE06 single point with band energies (79 atoms, 12 k-points, bands at 8 k-points, spin-polarised): 2.1 min on 32 vCPUs (AMD EPYC)."]}}